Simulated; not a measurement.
{"formula": "Sm(IO3)3·2H2O", "space_group": "P-1", "property": "relaxed structure and formation energy", "method": {"name": "r²SCAN+rVV10", "program": "our DFT code", "known_error": "On layered crystals in our tests, it missed measured formation enthalpies by 0.08 eV per atom and volumes by 1.9% on average. Its competing phases and elements may have used one too. Put on one zero, their energies agreed within 0.13 meV per atom in nine of ten, but about one magnetic run in fifty ended in another state."}, "notes": ["The values with spin–orbit coupling rest on a further run, with no atom moved. All the others leave it out.", "The hull is built from a list of measured and predicted phases of these elements, in the same method. Most of those were relaxed by a learned potential and then loosely by DFT, which in a few left the potential's cell as it was.", "The formation energy leaves out zero-point energy, which matters with so much hydrogen.", "A label such as H1 counts that element's sites, in the structure's order.", "Sm is calculated as trivalent, with its 4f electrons held in the core, so their moment and levels are left out. Its PAW file is pslibrary's, regenerated with an added f projector that was set by agreement with VASP.", "Holding 4f in the core leaves false steps in formation energy from one lanthanide to the next. In our tests against measurement, and relative to La₂O₃, the sesquioxides in plain r²SCAN are bound too weakly by 0.4 eV for each Pr, 0.25 for Nd and 0.1 for Sm, and too strongly by up to 0.1 for Tb to Er and 0.2 for Tm. Gd's and Lu's, with 4f in the valence, are 0.15 and 0.2 too weak on that scale. The steps are smaller in alloys. The energy above the hull mostly cancels these steps. A frozen 4f shell overstates the lanthanides' contraction. In our r²SCAN tests against measured cells, insulators' volumes were typically 2% too large with Pr or Nd and 1 to 2% too small with Dy to Tm, against 0.5% too large with Y, La or Lu. Sm's empty 4f level may really lie below the conduction band, and narrow the gap.", "The gap in r²SCAN+rVV10 is usually too narrow, unless a real 4f level lies inside it.", "Its values with spin–orbit coupling are our DFT code's without it, plus the changes that VASP finds in r²SCAN, since our DFT code can't add it with our PAW files that hold 4f electrons in the core."], "structure": {"cell": {"a": 7.064, "b": 7.091, "c": 10.577, "alpha": 93.65, "beta": 104.86, "gamma": 109.51}, "sites": [["Sm", "2i", 0.1215, 0.4122, 0.2905], ["H", "2i", 0.1147, 0.2571, 0.9014], ["H", "2i", 0.1928, 0.0766, 0.8949], ["H", "2i", 0.1831, 0.006, 0.3098], ["H", "2i", 0.2953, 0.0815, 0.2033], ["I", "2i", 0.2838, 0.7319, 0.035], ["I", "2i", 0.2761, 0.3551, 0.6722], ["I", "2i", 0.3097, 0.8557, 0.5708], ["O", "2i", 0.0945, 0.6346, 0.1269], ["O", "2i", 0.0916, 0.8642, 0.629], ["O", "2i", 0.1072, 0.8125, 0.9124], ["O", "2i", 0.1508, 0.7465, 0.3989], ["O", "2i", 0.2281, 0.1218, 0.2656], ["O", "2i", 0.2181, 0.558, 0.7507], ["O", "2i", 0.2359, 0.2235, 0.8953], ["O", "2i", 0.2888, 0.4696, 0.523], ["O", "2i", 0.3991, 0.1194, 0.5458], ["O", "2i", 0.4449, 0.9742, 0.1373], ["O", "2i", 0.4445, 0.5467, 0.2379]], "relaxed_in": "r²SCAN+rVV10", "before_relaxation": {"source": "a calculated one from the Materials Project", "space_group": "P-1", "cell": {"a": 7.252, "b": 7.573, "c": 10.782, "alpha": 94.82, "beta": 105.03, "gamma": 109.13}, "sites": [["Sm", "2i", 0.1091, 0.4158, 0.2869], ["H", "2i", 0.129, 0.2587, 0.8952], ["H", "2i", 0.196, 0.082, 0.8914], ["H", "2i", 0.2516, 0.1056, 0.3588], ["H", "2i", 0.2831, 0.089, 0.2172], ["I", "2i", 0.2751, 0.7339, 0.048], ["I", "2i", 0.2839, 0.365, 0.6673], ["I", "2i", 0.3031, 0.8524, 0.5677], ["O", "2i", 0.0811, 0.6285, 0.1294], ["O", "2i", 0.0969, 0.8493, 0.6356], ["O", "2i", 0.1066, 0.8004, 0.9167], ["O", "2i", 0.1426, 0.7228, 0.4024], ["O", "2i", 0.229, 0.153, 0.2755], ["O", "2i", 0.2307, 0.5578, 0.7496], ["O", "2i", 0.2446, 0.2201, 0.8913], ["O", "2i", 0.2914, 0.4644, 0.5181], ["O", "2i", 0.3644, 0.0942, 0.5294], ["O", "2i", 0.4178, 0.9664, 0.1516], ["O", "2i", 0.4392, 0.556, 0.2476]]}}, "values": {"formation_energy_eV_per_atom": -1.107, "energy_above_hull_meV_per_atom": 0, "band_gap_eV": 4.13, "gap_is_direct": true, "least_direct_gap_eV": 4.13, "density_g_per_cm3": 4.96, "volume_Å3_per_atom": 12.53, "magnetic_order_without_4f_moments": "none", "formation_energy_with_spin_orbit_eV_per_atom": -1.099, "band_gap_with_spin_orbit_eV": 4.09, "least_direct_gap_with_spin_orbit_eV": 4.09, "dimensions_of_bonding": 2, "is_polar": false, "nearest_neighbours_Å": {"H–O": 0.97, "I–O": 1.8, "Sm–O": 2.38}, "neighbours": {"Sm": "8 O at 2.38 to 2.49 Å", "H1 and H2": "1 O at 0.98 Å, facing 1 O at 1.80 to 1.85 Å (O–H···O 163 to 173°)", "H3": "1 O at 0.97 Å, facing 1 O at 2.09 Å (O–H···O 166°)", "H4": "1 O at 0.98 Å, facing 1 O at 1.74 Å (O–H···O 161°)", "I1, I2 and I3": "3 O at 1.80 to 1.83 Å [IO₃ trigonal pyramid]", "O1, O2, O4, O6, O8 and O11": "1 I at 1.82 to 1.83 Å and 1 Sm at 2.38 to 2.49 Å", "O3": "1 H at 1.80 Å (bonded to another atom), 1 I at 1.82 Å and 1 Sm at 2.41 Å", "O5": "2 H at 0.97 and 0.98 Å (106° apart) and 1 Sm at 2.44 Å", "O7": "2 H at 0.98 Å (105° apart)", "O9": "1 I at 1.82 Å", "O10": "1 H at 1.74 Å (bonded to another atom) and 1 I at 1.80 Å"}, "lowest_mixture_of_other_formulas": [{"formula": "Sm(IO3)3", "space_group": "P2_1/c", "share_of_atoms": 0.684, "formation_energy_eV_per_atom": -1.125, "structure_is_by_analogy": true}, {"formula": "H2O", "space_group": "R-3", "share_of_atoms": 0.316, "formation_energy_eV_per_atom": -1.067, "structure_is_from": "the Materials Project"}], "energy_above_that_mixture_meV_per_atom": -1}, "notes_on_the_results": {"notes": ["DFT reaches this structure both by itself and after a learned potential has taken the relaxation's first steps. No distortion of lower symmetry was looked for, except any that an order of spins or orbitals brings, so the crystal may be unstable against one.", "Through its 8 O, Sm shares corners with 7 I. Through their 3 O, I1 and I3 each share corners with 2 Sm. Through its 3 O, I2 shares corners with 3 Sm.", "The strongest bonds, judged by their lengths, form layers and separate H₂O groups, and the shortest contact between those is H–O at 1.74 Å. That joins two of one kind of part, and not parts of different kinds. Between atoms other than H it is I–O at 2.57 Å.", "The formation energy is relative to rhombohedral Sm, H₂ molecules, solid I₂ and O₂ molecules.", "No moments survive from a start with parallel spins.", "The band gap is direct, at the zone-boundary point k = (0.5, 0, 0). The valence bands are as high at a point near k = (0.39, 0.25, −0.27), to within 0.01 eV. Here k is in the reciprocal axes of the conventional cell.", "In VASP's r²SCAN, the gap with spin–orbit coupling is 4.08 eV, against 4.12 eV without it."]}, "run_times": {"relaxation_and_ground_state": ["The learned potential PET-OMat, first guess at the structure, which DFT may not use (38 atoms): 24 s on 4 vCPUs (Intel Xeon).", "Our DFT code, r²SCAN+rVV10 single point, 2 runs (38 atoms, 18 k-points, spin-polarised): 13 to 22 s each on 16 vCPUs (AMD EPYC).", "Our DFT code, r²SCAN+rVV10 relaxation, 5 runs (38 atoms): from 16 s (24 k-points, 2 steps) to 51 s (18 k-points, 16 steps) on 16 vCPUs (AMD EPYC), summing to 2.6 min.", "Our DFT code, r²SCAN+rVV10 single point with band energies, 3 runs (38 atoms, 24 k-points): from 17 s (bands at 37 k-points) to 33 s (bands at 92 k-points) on 16 vCPUs (AMD EPYC), summing to 68 s."]}}